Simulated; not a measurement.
{"formula": "La2NiScS5", "space_group": "Cmc2_1", "property": "orbital make-up of the electronic states", "method": {"name": "r²SCAN, with Löwdin's projections of the states", "program": "our DFT code", "known_error": "In our tests on 61 crystals, our DFT code and VASP agreed within 0.05 eV on a centre and 1 point on a share nine times in ten, but another choice of orbitals often changes a share by 10 to 60% of itself, and typically moves a centre by 0.1 eV, or by 0.3 for an early metal's d and 0.7 for a metal's p."}, "notes": ["Our DFT code projects the states on free atoms' orbitals, made orthogonal by Löwdin's method, and our own script averages over energy, so counts and shares are approximate.", "A shell's centre is the mean energy of the middle 80% of its filled states, over all its element's atoms, and its marks are the means around their 10% and 90% points. Its count includes its share of the bonds, so a formally empty shell has one too.", "Energies are from the Fermi level, and states are counted down to −12 eV, or −17 for La 5d, Sc 3d and S 3p. A shell may have gaps between its marks, so its centre is a mean and needn't be a level. Weight in a distant band can pull a mark far out, and the centre too.", "Densities of states are of both spins, and are converged to about 5%, except beside narrow peaks and in dips. Those at the Fermi level are averaged over about 0.1 eV, so beside a steep edge they take in its tail.", "The rest of the states lies in shells that aren't named, such as most elements' outer s, or in no orbital, as between the atoms. Most metals' empty p shells aren't projected on, so their neighbours' counts and shares take in part of that weight.", "The d shells of La and Sc are wide enough to take in part of the neighbours' states, so their weight in the filled states and at the Fermi level can be too high.", "The f shell of La is empty in the free atom, so its count is mixed in from other states, and its weight in the filled states and at the Fermi level depends much on the projection.", "The remaining notes are on the crystal's structure and ground state.", "r²SCAN can give a metal moments that are too large, or that the real one lacks, and can choose the wrong order."], "caution": "The crystal's structure or ground state is in some doubt; see the notes after the results.", "values": {"filled_shells": {"La 5d": {"electrons_per_atom": 1.8, "centre_eV": null, "lower_mark_eV": null, "upper_mark_eV": -1.9}, "La 4f": {"electrons_per_atom": 0.2, "centre_eV": -2.68, "lower_mark_eV": -4.3, "upper_mark_eV": -0.7}, "Ni 3d": {"electrons_per_atom": 8.7, "centre_eV": -2.01, "lower_mark_eV": -4.3, "upper_mark_eV": -0.5}, "Sc 3d": {"electrons_per_atom": 1.7, "centre_eV": null, "lower_mark_eV": null, "upper_mark_eV": -0.9}, "S 3p": {"electrons_per_atom": 4.7, "centre_eV": -3.64, "lower_mark_eV": -5.2, "upper_mark_eV": -1.8}}, "states_at_the_fermi_level_per_eV_per_atom": 0.12, "mean_states_per_eV_per_atom_in_ranges_from_the_fermi_level": {"−1.5 to 0 eV": 0.44, "−0.3 to 0 eV": 0.44, "0 to 0.3 eV": 0.08, "0 to 1.5 eV": 0.25}, "shares_at_the_fermi_level_percent": {"Ni 3d": 47, "S 3p": 25, "Sc 3d": 11, "La 5d": 10, "La 4f": 3, "the rest": 4}, "states_at_the_fermi_level_per_eV_per_atom_of_its_element": {"La 5d": 0.053, "La 4f": 0.013, "Ni 3d": 0.49, "Sc 3d": 0.12, "S 3p": 0.053}}, "structure": {"cell": {"a": 3.932, "b": 16.336, "c": 11.731}, "sites": [["La", "4a", 0, 0.1186, 0], ["La", "4a", 0, 0.1221, 0.3572], ["Ni", "4a", 0, 0.4401, 0.0981], ["Sc", "4a", 0, 0.1814, 0.6789], ["S", "4a", 0, 0.0248, 0.6794], ["S", "4a", 0, 0.3061, 0.3314], ["S", "4a", 0, 0.3068, 0.0295], ["S", "4a", 0, 0.341, 0.6781], ["S", "4a", 0, 0.4989, 0.9254]], "relaxed_in": "r²SCAN", "starting_structure": "a calculated one from the Alexandria database"}, "ground_state": {"method": "r²SCAN", "program": "our DFT code", "energy_above_hull_meV_per_atom": 41, "magnetic_order": "antiferromagnetic"}, "notes_on_the_results": {"notes": ["Part of La 5d lies far down, among the s bands, which pull its lower mark down to −12.6 eV, and can pull its centre too, which comes out at −4.69 eV, so neither is given as a value.", "Part of Sc 3d lies far down, among the s bands, which pull its lower mark down to −9.3 eV, and can pull its centre too, which comes out at −3.49 eV, so neither is given as a value.", "Within 1.5 eV of the Fermi level the density of states, per eV and atom and averaged over about 0.1 eV, is highest (0.84) at the lower end of that range. Within 1.5 eV of the Fermi level it is lowest (0.075) at +0.10 eV.", "The remaining notes are on the crystal's structure and ground state.", "The ground state's bands, in r²SCAN, touch or overlap only slightly, and that functional can close a real gap."]}, "run_times": {"this_property": ["Our DFT code, r²SCAN single point with density of states (36 atoms, 75 k-points, 432-point k-mesh for the density of states, spin-polarised): 11 min on 16 vCPUs (AMD EPYC)."]}}